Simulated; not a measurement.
{"formula": "GaTe", "space_group": "R3m", "property": "shifts of the vibrations at Γ with pressure", "method": {"name": "harmonic modes at Γ, from force constants by displacements in r²SCAN+rVV10, in cells with 2% less and more volume, with the shape and atoms relaxed", "program": "The DFT code, with our own scripts for the modes and their slopes", "known_error": "In our tests on 14 insulators without moments, half of 62 measured slopes, all under 10 cm⁻¹ per GPa, were met within 0.4, and nine in ten within 1.1."}, "notes": ["A Grüneisen parameter is −d ln ν/d ln V, and a slope is that times the frequency over the bulk modulus, both at zero pressure and 0 K.", "Under 50 cm⁻¹ neither a Grüneisen parameter nor a slope counts as a value, since a small error in the forces can change them much.", "In our tests, two codes' Grüneisen parameters differed by up to 0.15 for lines above 170 cm⁻¹, and mostly by up to 0.4 for those from 90 to 150, and none under 90 was compared. For a line near 90 cm⁻¹ that pressure softens fast, they were −5.9 and −4.4.", "Polar modes are taken at their transverse frequencies.", "The values leave out spin–orbit coupling.", "The remaining notes are on the crystal's structure and ground state.", "Without spin–orbit coupling, a narrow gap in r²SCAN+rVV10 of a compound of Sb, Te, Hg or Tl can be too wide as well as too narrow."], "values": {"highest_mode_slope_cm-1_per_GPa": 5.5, "highest_mode_gruneisen_parameter": 0.43, "least_gruneisen_parameter_of_modes_from_50_cm-1": 0.27, "modes": [{"frequency_cm-1": 47, "symmetry": "E", "allowed_in": "Raman and infrared", "gruneisen_parameter": null, "slope_cm-1_per_GPa": null, "kinetic_energy_and_motion": "Te 65%, Ga 35%"}, {"frequency_cm-1": 103, "symmetry": "A1", "allowed_in": "Raman and infrared", "gruneisen_parameter": 1.1, "slope_cm-1_per_GPa": 5.1, "kinetic_energy_and_motion": "Te 94%"}, {"frequency_cm-1": 176, "symmetry": "E", "allowed_in": "Raman and infrared", "gruneisen_parameter": 0.54, "slope_cm-1_per_GPa": 4.2, "kinetic_energy_and_motion": "Ga 65%, Te 35%; stretches Ga–Te"}, {"frequency_cm-1": 181, "symmetry": "E", "allowed_in": "Raman and infrared", "gruneisen_parameter": 0.54, "slope_cm-1_per_GPa": 4.3, "kinetic_energy_and_motion": "Ga 65%, Te 35%; stretches Ga–Te"}, {"frequency_cm-1": 197, "symmetry": "A1", "allowed_in": "Raman and infrared", "gruneisen_parameter": 0.27, "slope_cm-1_per_GPa": 2.4, "kinetic_energy_and_motion": "Ga 65%, Te 35%"}, {"frequency_cm-1": 287, "symmetry": "A1", "allowed_in": "Raman and infrared", "gruneisen_parameter": 0.43, "slope_cm-1_per_GPa": 5.5, "kinetic_energy_and_motion": "Ga 94%"}], "bulk_modulus_GPa": 22, "percent_change_of_axes_for_1_percent_of_volume": {"a": 0.15, "c": 0.69}}, "measured": ["Measured on GaTe (C2/m): bulk modulus 36.1 GPa (high-pressure diffraction).", "Measured on GaTe (C2/m): bulk modulus 30 GPa (lattice constants under pressure)."], "structure": {"cell": {"a": 4.071, "c": 25.381}, "sites": [["Ga", "3a", 0, 0, 0], ["Ga", "3a", 0, 0, 0.0956], ["Te", "3a", 0, 0, 0.2839], ["Te", "3a", 0, 0, 0.4785]], "relaxed_in": "r²SCAN+rVV10", "starting_structure": "a calculated one from the Alexandria database"}, "ground_state": {"method": "r²SCAN+rVV10", "program": "dft", "energy_above_hull_meV_per_atom": 0, "magnetic_order": "none"}, "notes_on_the_results": {"notes": ["A separate calculation of its harmonic spectrum, by frozen waves, found no imaginary mode at its own wavevectors."]}, "run_times": {"this_property": ["r²SCAN+rVV10 relaxation in a fixed cell, 7 runs (4 atoms, 392 k-points): from 11 s (1 step) to 26 s (5 steps) on 4 vCPUs (AMD EPYC), summing to 2.1 min.", "r²SCAN+rVV10 finite-difference Γ-point phonons with their ground state, 4 runs (4 atoms): from 24 s (242 k-points) to 72 s (800 k-points) on 16 vCPUs (Intel Xeon), summing to 2.9 min.", "Together these used 55 vCPU-minutes."]}}